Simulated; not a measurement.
{"formula": "CaLa4Ir2", "space_group": "Ima2", "property": "plasma frequency and Fermi velocity", "method": {"name": "r²SCAN", "program": "The DFT code and BoltzTraP2 26.3.1", "known_error": "In our tests on 28 metals, its plasma frequencies missed the measured ones by 13% in the median and were mostly too high, most of all in the magnets Fe and FeSn, at 1.7 and 2.6 times the measured."}, "notes": ["BoltzTraP2 interpolated the bands from 210 irreducible k-points. The sums over the Fermi surface are at 300 K, without spin–orbit coupling. The plasma frequency is Drude's, unscreened. All electrons are taken to have one mean free path λ, which isn't calculated. Correlations that make electrons heavier are left out."], "values": {"plasma_frequency_eV": 1.67, "rms_fermi_velocity_1e5_m_per_s": 2.03, "resistivity_times_mean_free_path_1e-16_ohm_m2": 38.9, "lowest_plasma_frequency_eV": 1.62, "highest_plasma_frequency_eV": 1.74, "resistivity_times_mean_free_path_along_best_axis_1e-16_ohm_m2": 36.9, "resistivity_times_mean_free_path_along_worst_axis_1e-16_ohm_m2": 40.7}, "structure": {"cell": {"a": 7.98, "b": 16.845, "c": 6.88}, "sites": [["Ca", "4b", 0.25, 0.1019, 0], ["La", "4b", 0.25, 0.5095, 0.0005], ["La", "4b", 0.25, 0.6087, 0.5056], ["La", "8c", 0.0037, 0.1898, 0.4398], ["Ir", "4a", 0, 0, 0.2352], ["Ir", "4b", 0.25, 0.7393, 0.2058]], "relaxed_in": "r²SCAN", "starting_structure": "a calculated one from the Alexandria database"}, "ground_state": {"method": "r²SCAN", "program": "dft", "energy_above_hull_meV_per_atom": 104, "magnetic_order": "none"}, "notes_on_the_results": {"notes": ["The plasma frequency is 1.74 eV along c, 1.66 along b and 1.62 along a, with a root mean square of 1.67. On their own k-mesh, these sums have 0.86 states per eV and atom at the Fermi level.", "The resistivity times λ is 36.9 × 10⁻¹⁶ Ω m² along c, 39.1 along b and 40.7 along a, with a harmonic mean of 38.9."]}, "run_times": {"this_property": ["r²SCAN single point with band energies, 5 runs (14 atoms, 96 k-points): from 31 s (bands at 93 k-points) to 2.6 min (bands at 320 k-points) on 16 vCPUs, summing to 8.2 min.", "BoltzTraP2, band interpolation and Boltzmann transport, 3 runs (14 atoms, 10 bands): from 3 s (34 irreducible k-points) to 4 s (210 irreducible k-points) on 4 vCPUs (AMD EPYC), summing to 10 s.", "Together these used 2.2 vCPU-hours."]}}